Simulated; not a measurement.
{"formula": "BiMnSe3", "space_group": "P2_1/m", "property": "lattice thermal conductivity", "of": {"temperature_K": 600}, "method": {"name": "the phonons' Boltzmann equation with three-phonon, four-phonon and isotope scattering but none by electrons or spins, and wave-like tunnelling between branches, on forces from r²SCAN+rVV10", "program": "The DFT code, phono3py 4.13 and FourPhonon 1.3, with our own scripts for the force constants", "known_error": "In our tests near 300 K, some in PBEsol, crystals that were too anharmonic for this method or had imaginary modes came out at 0.3 to 4 times the measured value."}, "notes": ["The crystal is taken as perfectly ordered, and any mixing of its elements on one kind of site, as in a solid solution, would usually lower the conductivity, and greatly if their masses differ widely.", "The forces are those of the ferromagnetic state that was calculated, at 0 K. Heat that the spins carry is left out, and so is their scattering of phonons. That scattering would lower the lattice's part, above all where the spins are disordered. In r²SCAN+rVV10 the crystal has no gap, or one of under 0.1 eV. Heat that electrons carry, which is most of a good metal's, is left out, and so is their scattering of phonons. In our test, InAs, InSb and black phosphorus, whose calculated gaps are under 0.1 eV, came within 13% of their measured conductivities. Cu, TiC and θ-TaN came within 15% of the lattice's part in published calculations that have that scattering, but W was 4 times as high. Al was about 2 to 3.5 times as high as published even without it. TiN, HfN, TaC and NbC, which were checked for their high values, were 4 to 9 times as high as published lattice parts.", "An element's sites are numbered in the order in which the structure lists them.", "The supercells' electrons are smeared by 0.2 eV, which weakens any anomaly that comes from the Fermi surface.", "Wavevectors q are in the reciprocal axes of the conventional cell.", "The vibrations are calculated without spin–orbit coupling, which can shift them with such heavy atoms.", "The remaining notes are on the crystal's structure and ground state.", "Without a U, r²SCAN+rVV10 can turn an insulating sulfide or selenide with moments into a metal, as r²SCAN did GaV₄S₈ in our tests, though most such metals had no gap in HSE06 either.", "r²SCAN+rVV10 can give a metal moments that are too large, or that the real one lacks, and can choose the wrong order."], "caution": "Some of these results are doubtful; see the notes after them.", "values": {"conductivity_W_per_m_K": null}, "structure": {"cell": {"a": 6.379, "b": 3.922, "c": 10.142, "beta": 95.36}, "sites": [["Bi", "2e", 0.1635, 0.25, 0.1473], ["Mn", "2e", 0.2679, 0.25, 0.5122], ["Se", "2e", 0.553, 0.25, 0.356], ["Se", "2e", 0.7396, 0.25, 0.0385], ["Se", "2e", 0.9379, 0.25, 0.6337]], "relaxed_in": "r²SCAN+rVV10", "starting_structure": "a calculated one from the Alexandria database"}, "ground_state": {"method": "r²SCAN+rVV10", "program": "dft", "energy_above_hull_meV_per_atom": 62, "magnetic_order": "ferromagnetic"}, "notes_on_the_results": {"notes": ["The conductivity isn't settled, since in displacements as large as thermal motion's at 600 K the cubic forces are 32.1% of the harmonic ones, and we trust force constants of the lattice at rest only up to 30%. The fitted force constants give no imaginary phonon.", "Its phonons' widths are on average 18.0% of their frequencies, counting none as over 100%, where we trust this perturbation theory only up to 8%. The solution itself came to 0.47 W/(m K), as a mean over directions. That and the figures below may be far off, and count as no values. In our tests, crystals that were too anharmonic mostly came out at 0.4 to 0.9 times their measured conductivities, but CuI at 4 times. The force constants were fitted to the forces in 142 randomly displaced supercells, without the long-range forces of Born charges, which need a gap.", "By direction, the solution came to 0.38 W/(m K) along a, 0.57 along b and 0.43 along c, and its principal values are 0.34, 0.49 and 0.57. The lowest lies 33° from a.", "The heat capacity is 1.63 MJ/(m³ K). In displacements as large as classical thermal motion's, the cubic forces are 32% of the harmonic ones. The strongest bonds set that figure, which says little of a loosely held atom. Over all the modes, most of which carry little heat, the phonons' widths are on average 18.0% of their frequencies. Four-phonon collisions make 24% of the scattering of those that carry the heat.", "Half of the heat is carried by phonons below 30 cm⁻¹, and nine tenths below 97, in a spectrum that reaches 246 and whose widest gap runs from 202 to 235. Half is carried by free paths of over 2.0 nm, in modes that hold 2.0% of the heat capacity. Half is carried by phonons that are faster than 1.3 km/s, and half by those that live longer than 1.4 ps. These medians follow whichever modes still carry the heat, so more scattering can raise them.", "By frequency, in steps of 20 cm⁻¹ from zero, the shares of the heat are 33, 28, 15, 9, 6, 3 and 3%, with 3% above 140. By branch, counted from the lowest at each wavevector, the first 6 carry 12, 25, 20, 9, 5 and 5%, and the other 24 together 23%.", "These are the 8 modes with the largest shares of the heat on this mesh of 945 wavevectors, each with its number of equivalent wavevectors, its frequency, speed and lifetime, and their joint share: branch 3 at q = (0, 0, 1/7), ×2, 16 cm⁻¹, 3.3 km/s, 14 ps, 3.6%; branch 3 at q = (1/9, 0, 0), ×2, 20 cm⁻¹, 3.2 km/s, 9.9 ps, 3.3%; branch 2 at q = (1/9, 1/15, 0), ×4, 15 cm⁻¹, 1.8 km/s, 14 ps, 2.4%; branch 2 at q = (0, 0, 1/7), ×2, 8 cm⁻¹, 1.9 km/s, 27 ps, 2.4%; branch 3 at q = (0, 1/15, 0), ×2, 19 cm⁻¹, 3.1 km/s, 6.7 ps, 2.0%; branch 2 at q = (0, 1/15, 0), ×2, 8 cm⁻¹, 1.6 km/s, 20 ps, 1.6%; branch 2 at q = (1/9, 0, 1/7), ×2, 13 cm⁻¹, 1.9 km/s, 17 ps, 1.6%; branch 2 at q = (1/9, 0, −1/7), ×2, 13 cm⁻¹, 1.7 km/s, 18 ps, 1.4%. The modes nearest Γ also stand for the longer waves that the mesh misses, so their shares, and those of the lowest frequencies, depend on the mesh. The four-phonon rates are sampled at random, so the lifetime and share of a mode that is scattered mostly that way can be far off.", "It would be 16% higher without four-phonon scattering, the same with one isotope of each element, and 1% lower by relaxation times, which treat every collision as resisting the flow. Tunnelling between modes gives 53% of it, or 0.25 W/(m K), which is left out of the shares of the heat above. Our own correction for the longest sound waves, which phono3py's mesh samples poorly, gives 5% of the conductivity. In grains of 100 nm, whose walls scatter every phonon, it is 0.45 W/(m K), or 96% as much. That includes 0.25 W/(m K) of tunnelling, which was calculated again with the walls' scattering added to the modes' widths. Of the heat in those grains, tunnelling aside, half is carried below 33 cm⁻¹ and nine tenths below 103, and the lowest three branches carry 54%. With tunnelling, the conductivity within such a grain is 0.37 W/(m K) along a, 0.56 along b and 0.41 along c. Tunnelling isn't calculated again for the mean values without four-phonon scattering and with one isotope of each element, but is held at 0.25 W/(m K).", "By the fitted force constants, the lowest optical mode at Γ is 33 cm⁻¹, moving the atoms mostly along b, with 62% of its kinetic energy on Se (51% on Se1), 20% on Mn and 18% on Bi; and the lowest mode of the waves that double the cell, at q = (1/2, 0, 1/2), is 16 cm⁻¹, with 48% of its kinetic energy on Bi and 46% on Se (27% on Se2 and 13% on Se3). Under 40 cm⁻¹ the fit can be off by tens of cm⁻¹, and can hide a weak instability. A mode can be low because its atoms are heavy, so these shares needn't show which atom is held most loosely.", "At 600 K its phonons are strongly damped. Heat then also shifts their frequencies, which is left out, and can change the value by a third or more.", "In its harmonic spectrum, by frozen waves, a mode at Γ or on the zone's boundary is too soft, beside the calculation's noise, to be sure of its frequency or that it's real."]}, "run_times": {"this_property": ["Drawing of randomly displaced supercells: 2 s on 4 vCPUs (AMD EPYC).", "r²SCAN+rVV10 single point, 146 runs (spin-polarised): from 31 s (30 atoms, 36 k-points) to 2.3 min (30 atoms, 80 k-points) on 16 vCPUs (AMD EPYC), summing to 3.0 h.", "phono3py and FourPhonon, phonon Boltzmann transport with three-phonon scattering and randomly sampled four-phonon processes, after a fit of force constants to given forces (10 atoms, 945 three-phonon q-points): 5.4 min on 16 vCPUs (Intel Xeon).", "Together these used 49 vCPU-hours."]}}